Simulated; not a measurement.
{"formula": "HfZrTiNi4As4", "space_group": "Pm", "property": "electric field gradients and quadrupole couplings", "method": {"name": "r²SCAN", "program": "our DFT code", "known_error": "In our tests on 74 crystals, 83 quadrupole couplings of various elements lay typically 10% from the measured ones, and within 25% four times in five, though small ones can be far off."}, "notes": ["The gradients are for atoms at rest. Vzz is the tensor's principal value of largest size. A coupling is the size of eQVzz/h, for the isotope's tabulated quadrupole moment Q (Stone, IAEA, INDC(NDS)-0833, 2021). A site's number counts its element's sites in the structure's order.", "Spin–orbit coupling is left out, which can move the gradients at and beside Hf. In our tests it moved some heavy elements' by next to nothing, and Bi's in Bi₂Se₃ by over half.", "The gradient at Ni1, Ni2, Ni3 and Ni4 is less sure than the known error says. In our repeats of gradients over 0.3 × 10²¹ V/m² that passed our other checks, our DFT code's and VASP's sizes differed by over a quarter at 17 of 48 sites of Ni and 12 of 44 of Ir, against 4% of all others."], "caution": "Some of these results are doubtful; see the notes after them.", "structure": {"cell": {"a": 6.328, "b": 3.777, "c": 7.139, "beta": 90.34}, "sites": [["Hf", "1a", 0, 0, 0], ["Zr", "1b", 0.462, 0.5, 0.5096], ["Ti", "1a", 0.5118, 0, 0.1334], ["Ni", "1a", 0.1264, 0, 0.3735], ["Ni", "1a", 0.6, 0, 0.7649], ["Ni", "1b", 0.3415, 0.5, 0.8809], ["Ni", "1b", 0.8374, 0.5, 0.2603], ["As", "1a", 0.216, 0, 0.6943], ["As", "1a", 0.7574, 0, 0.4444], ["As", "1b", 0.2244, 0.5, 0.1939], ["As", "1b", 0.7154, 0.5, 0.9315]], "relaxed_in": "r²SCAN", "starting_structure": "a calculated one from the Open Quantum Materials Database"}, "values": {"sites": {"Hf": {"Vzz_1e21_V_per_m2": -8.33, "asymmetry": 0.61, "isotope": "177Hf", "quadrupole_coupling_size_MHz": 679, "highest_NQR_line_MHz": 140}, "Zr": {"Vzz_1e21_V_per_m2": 5.55, "asymmetry": 1.0, "isotope": "91Zr", "quadrupole_coupling_size_MHz": 23.6, "highest_NQR_line_MHz": 6.25}, "Ti": {"Vzz_1e21_V_per_m2": -2.21, "asymmetry": 0.39, "isotope": "49Ti", "quadrupole_coupling_size_MHz": 13.2, "highest_NQR_line_MHz": 2.79}, "Ni1": {"Vzz_1e21_V_per_m2": -1.2, "asymmetry": 0.49, "isotope": "61Ni", "quadrupole_coupling_size_MHz": 4.69, "highest_NQR_line_MHz": 2.43}, "Ni2": {"Vzz_1e21_V_per_m2": -1.51, "asymmetry": 0.89, "isotope": "61Ni", "quadrupole_coupling_size_MHz": 5.9, "highest_NQR_line_MHz": 3.32}, "Ni3": {"Vzz_1e21_V_per_m2": 3.3, "asymmetry": 0.37, "isotope": "61Ni", "quadrupole_coupling_size_MHz": 12.9, "highest_NQR_line_MHz": 6.61}, "Ni4": {"Vzz_1e21_V_per_m2": 1.78, "asymmetry": 0.44, "isotope": "61Ni", "quadrupole_coupling_size_MHz": 6.96, "highest_NQR_line_MHz": 3.59}, "As1": {"Vzz_1e21_V_per_m2": -14.9, "asymmetry": 0.62, "Vzz_axis": "towards a neighbouring Hf", "isotope": "75As", "quadrupole_coupling_size_MHz": 112, "highest_NQR_line_MHz": 59.6}, "As2": {"Vzz_1e21_V_per_m2": 5.33, "asymmetry": 0.88, "Vzz_axis": "at 58° to its shortest bond (to Ni)", "isotope": "75As", "quadrupole_coupling_size_MHz": 40.1, "highest_NQR_line_MHz": 22.5}, "As3": {"Vzz_1e21_V_per_m2": 4.54, "asymmetry": 0.68, "Vzz_axis": "at 31° to its shortest bond (to Ni)", "isotope": "75As", "quadrupole_coupling_size_MHz": 34.2, "highest_NQR_line_MHz": 18.3}, "As4": {"Vzz_1e21_V_per_m2": 10.5, "asymmetry": 0.22, "Vzz_axis": "towards a neighbouring Ni", "isotope": "75As", "quadrupole_coupling_size_MHz": 78.7, "highest_NQR_line_MHz": 39.7}}}, "ground_state": {"method": "r²SCAN", "program": "our DFT code", "energy_above_hull_meV_per_atom": 27, "magnetic_order": "none"}, "notes_on_the_results": {"notes": ["By Löwdin's projections, As1's p orbital along the axis of Vzz holds 1.38 electrons, and the two across it 1.25 each on average; As2's p orbital along the axis of Vzz holds 1.29 electrons, and the two across it 1.31 each on average; As4's p orbital along the axis of Vzz holds 1.25 electrons, and the two across it 1.34 each on average. These counts move charge from anions to cations, so they compare only between sites with like neighbours, and to about 0.03 electron. In our tests an imbalance of under 0.2 electron followed the gradient poorly.", "At Hf, Zr, Ti, Ni1, Ni2, Ni3 and Ni4, a coarser mesh of k-points may change the gradient by up to a quarter, or by 0.04 × 10²¹ V/m² where it is small.", "Where the asymmetry is near 1, Vzz's sign and axis say little."]}, "run_times": {"this_property": ["Our DFT code, r²SCAN single point with electric field gradients, 2 runs (11 atoms): 29 s (512 k-points) and 52 s (1,092 k-points) on 16 vCPUs (AMD EPYC).", "Our DFT code, r²SCAN single point (11 atoms, 512 k-points): 36 s on 16 vCPUs (AMD EPYC).", "Together these used 31 vCPU-minutes."]}}